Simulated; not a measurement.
{"formula": "Rh3Au2In8", "space_group": "Cmmm", "property": "orbital make-up of the electronic states", "method": {"name": "r²SCAN, with Löwdin's projections of the states", "program": "our DFT code", "known_error": "In our tests on 61 crystals, our DFT code and VASP agreed within 0.05 eV on a centre and 1 point on a share nine times in ten, but another choice of orbitals often changes a share by 10 to 60% of itself, and typically moves a centre by 0.1 eV, or by 0.3 for an early metal's d and 0.7 for a metal's p."}, "notes": ["Our DFT code projects the states on free atoms' orbitals, made orthogonal by Löwdin's method, and our own script averages over energy, so counts and shares are approximate.", "A shell's centre is the mean energy of the middle 80% of its filled states, over all its element's atoms, and its marks are the means around their 10% and 90% points. Its count includes its share of the bonds, so a formally empty shell has one too.", "Energies are from the Fermi level, and states are counted down to −12 eV, or −17 for In 5s and In 5p. A shell may have gaps between its marks, so its centre is a mean and needn't be a level. Weight in a distant band can pull a mark far out, and the centre too.", "Densities of states are of both spins, and are converged to about 5%, except beside narrow peaks and in dips. Those at the Fermi level are averaged over about 0.1 eV, so beside a steep edge they take in its tail.", "The rest of the states lies in shells that aren't named, such as most elements' outer s, or in no orbital, as between the atoms. Most metals' empty p shells aren't projected on, so their neighbours' counts and shares take in part of that weight.", "These states are calculated without spin–orbit coupling, which would split Au 5d and In 5p."], "values": {"filled_shells": {"Rh 4d": {"electrons_per_atom": 8.5, "centre_eV": -2.33, "lower_mark_eV": -4.2, "upper_mark_eV": -1.1}, "Au 5d": {"electrons_per_atom": 9.5, "centre_eV": -5.43, "lower_mark_eV": -6.4, "upper_mark_eV": -4.1}, "In 5s": {"electrons_per_atom": 1.1, "centre_eV": -6.12, "lower_mark_eV": -8.8, "upper_mark_eV": -2.0}, "In 5p": {"electrons_per_atom": 2.0, "centre_eV": -3.62, "lower_mark_eV": -7.6, "upper_mark_eV": -0.7}}, "states_at_the_fermi_level_per_eV_per_atom": 0.37, "mean_states_per_eV_per_atom_in_ranges_from_the_fermi_level": {"−1.5 to 0 eV": 0.51, "−0.3 to 0 eV": 0.34, "0 to 0.3 eV": 0.34, "0 to 1.5 eV": 0.33}, "shares_at_the_fermi_level_percent": {"In 5p": 46, "Rh 4d": 31, "In 5s": 13, "Au 5d": 4, "the rest": 7}, "states_at_the_fermi_level_per_eV_per_atom_of_its_element": {"Rh 4d": 0.49, "Au 5d": 0.092, "In 5s": 0.076, "In 5p": 0.27}}, "structure": {"cell": {"a": 9.068, "b": 13.119, "c": 4.525}, "sites": [["Rh", "2a", 0, 0, 0], ["Rh", "4h", 0.2419, 0, 0.5], ["Au", "4i", 0, 0.2519, 0], ["In", "4j", 0, 0.1245, 0.5], ["In", "4j", 0, 0.3855, 0.5], ["In", "8p", 0.2448, 0.3807, 0]], "relaxed_in": "r²SCAN", "starting_structure": "a calculated one from the Alexandria database"}, "ground_state": {"method": "r²SCAN", "program": "our DFT code", "energy_above_hull_meV_per_atom": 19, "magnetic_order": "none"}, "notes_on_the_results": {"notes": ["Within 1.5 eV of the Fermi level the density of states, per eV and atom and averaged over about 0.1 eV, is highest (0.90) at the lower end of that range. Within 1.5 eV of the Fermi level it is lowest (0.27) at +1.30 eV."]}, "run_times": {"this_property": ["Our DFT code, r²SCAN single point with density of states (13 atoms, 200 k-points, 1,215-point k-mesh for the density of states): 32 s on 16 vCPUs (AMD EPYC)."]}}